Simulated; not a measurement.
{"formula": "Ca2PdInO6", "space_group": "P2_1/c", "property": "plasma frequency and Fermi velocity", "method": {"name": "r²SCAN", "program": "The DFT code and BoltzTraP2 26.3.1", "known_error": "In our tests on 28 metals, its plasma frequencies missed the measured ones by 13% in the median and were mostly too high, most of all in the magnets Fe and FeSn, at 1.7 and 2.6 times the measured."}, "notes": ["BoltzTraP2 interpolated the bands from 1743 irreducible k-points. The sums over the Fermi surface are at 300 K, without spin–orbit coupling. The plasma frequency is Drude's, unscreened. All electrons are taken to have one mean free path λ, which isn't calculated. Correlations that make electrons heavier are left out.", "These are the figures of the magnetic order that is given, and can change much with that order.", "The remaining notes are on the crystal's structure and ground state.", "Without a U, r²SCAN can turn an insulating oxide or halide with moments into a metal.", "r²SCAN can give a metal moments that are too large, or that the real one lacks, and can choose the wrong order."], "values": {"plasma_frequency_eV": 1.06, "rms_fermi_velocity_1e5_m_per_s": 1.05, "resistivity_times_mean_free_path_1e-16_ohm_m2": 49.7, "lowest_plasma_frequency_eV": 1.03, "highest_plasma_frequency_eV": 1.11, "resistivity_times_mean_free_path_along_best_axis_1e-16_ohm_m2": 45.8, "resistivity_times_mean_free_path_along_worst_axis_1e-16_ohm_m2": 52.9, "spin_polarisation_of_current_percent": -94}, "structure": {"cell": {"a": 5.478, "b": 5.696, "c": 9.503, "beta": 124.74}, "sites": [["Ca", "4e", 0.2332, 0.0626, 0.7501], ["Pd", "2a", 0, 0, 0], ["In", "2d", 0.5, 0, 0.5], ["O", "4e", 0.1225, 0.2101, 0.4399], ["O", "4e", 0.2386, 0.6897, 0.4443], ["O", "4e", 0.3505, 0.0409, 0.2396]], "relaxed_in": "r²SCAN", "starting_structure": "a calculated one from the Alexandria database"}, "ground_state": {"method": "r²SCAN", "program": "dft", "energy_above_hull_meV_per_atom": 85, "magnetic_order": "ferromagnetic"}, "notes_on_the_results": {"notes": ["The plasma frequency is 1.11 eV along b, 1.05 at 5° from a and 1.03 at 5° from the normal to the ab plane, with a root mean square of 1.06.", "The resistivity times λ is 45.8 × 10⁻¹⁶ Ω m² along b, 51.1 at 20° from the normal to the bc plane and 52.9 along [10−1], with a harmonic mean of 49.7.", "The mean plasma frequency is 0.18 eV for the majority spin and 1.05 eV for the minority spin, which add in squares. In these sums the two spins have 0.03 and 0.45 states per eV and atom, with root-mean-square velocities of 0.76 and 1.06 × 10⁵ m/s. With one relaxation time, the current's spin polarisation is 94%, in favour of the minority spin."]}, "run_times": {"this_property": ["r²SCAN single point with band energies, 11 runs (20 atoms, 420 k-points, spin-polarised): from 43 s (bands at 248 k-points) to 84 s (bands at 320 k-points) on 16 vCPUs (AMD EPYC), summing to 11 min.", "BoltzTraP2, band interpolation and Boltzmann transport, 4 runs (20 atoms): from 3 s (12 bands, 90 irreducible k-points) to 18 s (13 bands, 1,743 irreducible k-points) on 4 vCPUs (AMD EPYC), summing to 29 s.", "Together these used 3.0 vCPU-hours."]}}